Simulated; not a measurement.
{"formula": "SrC", "space_group": "C2/m", "property": "optical response and colour of a metal", "method": {"name": "r²SCAN+rVV10", "program": "dft", "known_error": "In our tests on 21 metals, its reflectance near 633 nm missed the measured one by 4 percentage points in the median, but by 19 to 28 in copper, TiN and AuAl₂, and in an earlier test by 38 in VN."}, "notes": ["The spectrum is that of independent particles, without local fields or spin–orbit coupling. The free electrons' damping isn't calculated, but taken as 0.1 eV. The transitions between bands are smeared by 0.1 eV, and their lifetimes, which would smooth peaks and dips, are left out.", "A reflectance is a flat surface's at normal incidence, and the colour is that of its mirror reflection in daylight. They and ε are means over polarisations. The film is free-standing and has that mean ε, and the sunlight is AM1.5G. The sphere is far smaller than the wavelength, and a value for a range is a mean over photon energy.", "Local fields would change ε most for light polarised perpendicular to its layers.", "The lowest plasmon is taken as the first energy at which ε₁ rises through zero with an ε₂ under 2, or under 5 if that zero is sharp. The strongest peak of energy loss can lie far higher."], "structure": {"cell": {"a": 7.667, "b": 3.987, "c": 7.23, "beta": 91.24}, "sites": [["Sr", "4i", 0.1353, 0, 0.2297], ["C", "4i", 0.432, 0, 0.0493]], "relaxed_in": "r²SCAN+rVV10", "starting_structure": "a calculated one from the Alexandria database"}, "values": {"unscreened_plasma_energy_of_free_electrons_eV": 3.01, "least_unscreened_plasma_energy_over_polarisations_eV": 1.24, "polarisation_of_plasmon_and_onset": "in the direction in which the crystal conducts best", "lowest_plasmon_eV": 2.51, "interband_onset_eV": null, "width_of_clear_window_above_plasmon_eV": 1.05, "reflectance_percent": {"450 nm": 10, "550 nm": 44, "633 nm": 59, "650 nm": 60}, "permittivity_at_633_nm": {"ε1": -1.2, "ε2": 3.5}, "interband_ε2": {"0.5 eV": 18, "0.75 eV": 14, "1 eV": 5.7, "1.25 eV": 3.7, "1.5 eV": 3.2, "2 eV": 3.1, "3 eV": 1.4, "5 eV": 2.1}, "plasmonic_quality_−ε1/ε2_at_633_nm": 0.34, "colour_CIELAB": {"L*": 72, "a*": 3, "b*": 50, "C*": 51}, "sunlight_absorbed_by_an_opaque_piece_percent": 51, "daylight_through_a_10_nm_film_percent": 79, "width_of_hyperbolic_range_eV": 0.63, "absorption_of_a_small_sphere_in_water_um2_per_um3": {"400 to 700 nm": 36, "700 to 1350 nm": 20}, "mean_interband_ε2_from_800_to_2500_nm": 8.7}, "ground_state": {"method": "r²SCAN+rVV10", "program": "dft", "energy_above_hull_meV_per_atom": 71, "magnetic_order": "none"}, "notes_on_the_results": {"notes": ["The free electrons' plasma energy is 3.01 eV (3.9 along a, 3.2 along b and 1.2 along c). The plasmon is given for light polarised in the direction in which the crystal conducts best. With the transitions between bands, the lowest plasmon lies at 2.51 eV, where that polarisation's ε₁ rises through zero and ε₂, with the free electrons' part, is 0.83.", "Up to 8 eV, the mean ε₂ of the transitions between bands has local peaks of 20 at 0.6 eV, 2.6 at 5.8 eV and 2.6 at 6.7 eV. For light polarised in the direction in which the crystal conducts best, the ε₂ of the transitions between bands is already over 1 at 0.3 eV, the lowest energy that is looked at, so no onset is given. But it falls under 1 higher up. Counting only energies below 5 eV, it stays there longest from 1.68 eV, and that stretch ends at 3.56 eV. It stays under 1 from the plasmon up to 3.56 eV, which is a clear window of 1.05 eV.", "At 633 nm, by axis, ε is −3.1 + 1.2i along b, −2.2 + 1.3i at 7° from a and 1.8 + 8.0i nearly perpendicular to the ab plane. Depending on the polarisation, the reflectance runs from 36 to 74%, a contrast of 38 points.", "Between 0.5 and 5 eV, a small sphere of it in water absorbs with its most prominent peak at 1.82 eV, where its cross-section for each volume is 92 μm² per μm³ and ε is −3.1 + 1.1i for the polarisation that absorbs most. The sphere's plasmon needs ε₁ near −3.5 and a small ε₂.", "From 1.13 eV to 1.76 eV the crystal is hyperbolic: ε₁ is negative for one polarisation and positive for another, and in both larger in size than ε₂. The loss matters least at 1.68 eV, where ε is −4.6 + 1.5i along a and 5.6 + 4.9i perpendicular to the ab plane. Its lower end is set by the positive ε₁, and just beyond it ε is 4.6 + 4.6i at 3° from c. Its upper end is set by the positive ε₁, and just beyond it ε is 6.2 + 6.3i perpendicular to the ab plane."]}, "run_times": {"this_property": ["r²SCAN+rVV10 single point with independent-particle optics (4 atoms, 540 k-points, 270-point k-mesh for the optics, 56 bands, k·p interpolation between the k-points): 37 s on 4 vCPUs (AMD EPYC)."]}}